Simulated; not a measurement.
{"formula": "V2C", "space_group": "P-3m1", "property": "dilute substitutional solute", "of": {"solute": "O", "on_the_site_of": "C"}, "method": {"name": "r²SCAN supercell, relaxed in a fixed cell and corrected for its strain", "program": "dft", "known_error": "In pure non-magnetic metals, plain r²SCAN missed 22 measured heats of solution by 0.13 eV on average and up to 0.5, 32 changes of volume by 0.6 Å³ and up to 3.8, with transition metals' the worst, and 18 bindings with a vacancy by 0.07 eV and up to 0.2, and all three heats at saturation were 0.3 to 0.7 eV too high; no compound was checked."}, "notes": ["One atom of O took the place of one of C in a supercell of 72 atoms that repeats every 10.0 Å, and the atoms were relaxed in the fixed cell.", "The remaining notes are on the crystal's structure and ground state.", "A real form can lie above another if it is made at high pressure or temperature. DFT can also misrank two forms, as r²SCAN puts rutile above anatase, and hcp Co above bcc."], "caution": "The crystal's structure or ground state is in some doubt; see the notes after the results.", "structure": {"cell": {"a": 2.877, "c": 4.502}, "sites": [["V", "2d", "1/3", "2/3", 0.2543], ["C", "1a", 0, 0, 0]], "relaxed_in": "r²SCAN", "starting_structure": "a calculated one from the Materials Project"}, "values": {"replaces": "C", "heat_of_solution_from_its_element_eV": -4.27, "chemical_potential_of_the_replaced_atom_for_that_heat_from_its_element_eV": -1.68, "heat_of_solution_at_saturation_eV": 0.33, "change_of_volume_Å3_per_solute_atom": -0.7}, "ground_state": {"method": "r²SCAN", "program": "dft", "energy_above_hull_meV_per_atom": 12, "magnetic_order": "none"}, "notes_on_the_results": {"notes": ["Its heat of solution on C is −4.27 eV, counted from O₂ molecules, so dissolving it gives off heat. That is for the growth of the host that favours the solute most, with a chemical potential, counted from the element at 0 K, of −1.68 eV for C, in equilibrium with elemental V. At saturation the heat on C is 0.33 eV, with chemical potentials, counted from the elements at 0 K, of −4.45 eV for O and −1.53 eV for C, in equilibrium with solid V₅O₆ from our own calculations and solid V₇O₃ from the Materials Project. That heat depends on how stable solid V₅O₆ really is, for which only a predicted structure was used. The higher the heat at saturation, the less dissolves there. The other elements' sites weren't calculated, and may be cheaper.", "Relaxing moves the nearest atoms: 6 V by 0.02 Å outwards. The O stays on the site, and as nearest neighbours has 6 V at 2.03 Å. By the cell's stress and the host's bulk modulus, each atom of O would shrink the crystal by 0.7 Å³, or 6% of a mean atom's volume. This state has no moments, and no run started with one on the solute.", "No site between the atoms was calculated. The cell was relaxed again after the O had been pushed 0.3 Å off its place, so that no symmetry could hold it. That gained no more than 0.02 eV. A lower form may still have been missed. Zero-point motion and the entropy of vibrations are left out.", "The remaining notes are on the crystal's structure and ground state.", "The crystal lies 12 meV per atom above another structure of this formula, one built by analogy with a form of Nb₂C, in space group Pnma."]}, "run_times": {"this_property": ["Choice of a supercell: 6 s on 16 vCPUs (AMD EPYC).", "r²SCAN single point (3 atoms, 5,184 k-points): 12 s on 4 vCPUs (AMD EPYC).", "r²SCAN single point, 2 runs (3 atoms, 5,184 k-points): 14 to 15 s each on 4 vCPUs (AMD EPYC).", "r²SCAN single point, 2 runs (72 atoms): 31 s (25 k-points, spin-polarised) and 70 s (6×6×6 k-mesh) on 16 vCPUs (AMD EPYC).", "r²SCAN relaxation in a fixed cell, 3 runs (72 atoms, 25 k-points): from 17 s (4 steps) to 93 s (5 steps) on 16 vCPUs (AMD EPYC), summing to 2.2 min.", "Together these used 66 vCPU-minutes.", "Its runs, timed or not, include those on the perfect crystal, but not any shared ones behind its elements' energies and its competing phases."]}}